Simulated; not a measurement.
{"subject": "A substitution in water: the B–O bond of O[B-:1](O)(O)[OH:2], attacked in water by HF, with 3 further water molecules", "context": "The etchant is met in dilute HF. Clusters and etchants are crossed systematically, so this needn't be a workable etch, and one step's rate isn't a film's etch rate.", "cluster_smiles": "O[B-:1](O)(O)[OH:2]", "etchant_smiles": "[FH:3]", "numbered_atoms": "1 is the centre, 2 leaves it, and 3 or an atom like it attacks. Protons on N, O, S and halogens are free to move, so the names are of the starting forms.", "total_charge": -1, "method": {"search": "A learned potential (OrbMol-v2), with a correction for the solvent that we fitted to DFT, searched at random for the complexes, intermediates and saddles, with protons passing directly or by way of the other molecules. It kept only paths on which the named etchant breaks the named bond, though a water may bind the centre too, and which leave the cluster's other bonds whole. So an attack by another of the molecules, on another bond or on a capping group may be faster. Most of that search ran on a quicker network that we taught to copy the potential, which then refined the lowest. All structures are closed shells, so no path by way of radicals, or of the solid's own electrons and holes, was searched.", "structures_and_vibrations": "B3LYP-D4 in PySCF, in a C-PCM continuum of water with SMD's radii (but at least 2 Å for metals), then converged the lowest candidates, followed each saddle downhill to both its ends by relaxations in short steps, and gave the vibrations, by differences of its forces. Its basis is def2-SVP on H to F, and def2-TZVP on heavier atoms without the main groups' f functions, with diffuse functions on N, chalcogens and halogens. Every structure, vibration and energy here is from DFT or beyond. ", "energies": "Final energies are single points by PySCF, in the def2-TZVPD basis with density fitting, in SMD's continuum of water at 25 °C, with SMD18's radii for Br and I and at least 2 Å for each metal. Elements past Kr have def2's scalar-relativistic core potentials, and there is no other relativity, no spin–orbit coupling and no counterpoise correction. The second continuum is C-PCM, with 1.2 times the van der Waals radii (1.32 Å for H, and at least 2.4 Å for metals) and no surface tensions. The values in a vacuum are on the same structures. There most ions with two or more negative charges don't bind their last electrons, which only the basis holds in. CCSD(T) is a composite estimate of its basis limit in a vacuum, with ωB97M-V's solvation energy added: Hartree–Fock in quadruple zeta, MP2's correlation extrapolated from triple and quadruple zeta (both by PySCF), and Psi4's DLPNO-CCSD(T) less its local MP2 in triple zeta, with its normal cut-offs, but for a tight one on pairs and looser ones on triples. The bases are jun-cc-pV(n+d)Z for H, B to F and Al to Cl, cc-pwCVnZ for the d block, and aug-cc-pwCVnZ less its highest diffuse shell for the heavier p block, with core potentials from Cu on. The d block's outer cores and the heavier p block's d shells are correlated, and other cores are frozen. On 14 small reactions of ours, the local approximation was 0.014 eV (0.6% of their mean size) from canonical CCSD(T) on average, and at most 0.04 eV (3%), and bound every complex a little too weakly.", "charges_and_bond_orders": "Charges, Wiberg's bond orders (both in intrinsic atomic orbitals) and frontier levels are ωB97M-V's in SMD. Atoms are numbered by their lines in that point's own structure, and angles are in degrees.", "free_energies": "A free energy adds to each method's energy the zero-point and thermal terms of a rigid rotor and harmonic oscillator, with Grimme's free-rotor entropy for soft modes, at 1 mol/L. Each state is the lowest arrangement that was found for it, with no symmetry number or entropy of conformers, so values are for one bond. Changes of conformer and of hydrogen bonds, the moves of protons away from an intermediate's centre or within the reactants' and products' complexes, and a metal's uptake of water are all taken to be fast.", "barriers_and_rates": "The barrier is the largest rise in free energy along the path, from the separate reactants, their complex, or any intermediate that is reached before that rise's top. B3LYP-D4, with estimated thermal terms, judges which minima off the path are so reached. But where such a minimum seemed deep enough to raise the barrier, and its way in lay within about 30 kJ/mol of that top, ωB97M-V at 25 °C settles it for all methods. Every method's barrier is along the path that is lowest by ωB97M-V, which needn't be its own lowest. Rates are Eyring's, with no tunnelling or recrossing. The continuum is that of pure water at 25 °C at every temperature, which is a rough stand-in for a hot or concentrated bath, and its own entropy is counted in the energy. Bringing molecules together costs a gas's entropy here, so a barrier from the separate reactants probably grows too fast with temperature, by roughly 15 kJ/mol in 100 K, and these rates give no reliable activation energy."}, "known_errors": "These calculations missed their check against measurements, in every method. On 31 measured rates of molecules in water, ωB97M-V's barriers are 13 kJ/mol (17%) off on average, which is over a hundredfold in rate. It orders 49 of 53 clearly different pairs of molecules' rates rightly, but its differences are about as far off as the measured ones are large. Against 19 etch rates of Si, Ge and their compounds, each taken as one site's barrier, it's 27 kJ/mol (30%) off, and orders only 16 of 21 clear pairs rightly, so it doesn't predict selectivities. Its 22 activation energies are 30 kJ/mol (51%) too low on average. No molecule tested an oxidation, fluoride's attack on Si, or any bond of Si or Ge but Si–O, and nothing tested HfO₂, ZrO₂, a low-k film or any III–V compound but AlN. For four reactions of fluoroborates, ωB97M-V's barriers are 16 kJ/mol (17%) off on average. In our own tests, three new searches in place of the one, with an earlier and less thorough way of following them up, moved 102 barriers by 4 kJ/mol (6%) on average, 13 of them by over 10, and by at most 26. Converging and vibrating the structures again in a triple-zeta basis on every atom moved 21 smaller cases' barriers by 1.2 kJ/mol (1.4%) on average, and by at most 4. The forces leave out the grid's response. Adding it, on a finer grid, moved 34 structures' free energies by 0.3 kJ/mol on average (0.4% of a typical barrier), and by at most 3.", "separate_reactants": {"about": "The zero of every level is the cluster alone at 1 mol/L, and the etchant together with its waters at 1 mol/L, each in the continuum.", "cluster": {"centre": "B2", "centre's_charge": 0.91, "centre's_neighbours": [{"atoms": "B2–O5", "group": "OH, which leaves", "length_ang": 1.48, "bond_order": 0.77, "charge": -0.86, "hydrogen_bonds_accepted": 0}, {"atoms": "B2–O1", "group": "OH", "length_ang": 1.48, "bond_order": 0.77, "charge": -0.86, "hydrogen_bonds_accepted": 0, "angle_from_the_leaving_atom": 108}, {"atoms": "B2–O3", "group": "OH", "length_ang": 1.48, "bond_order": 0.77, "charge": -0.86, "hydrogen_bonds_accepted": 0, "angle_from_the_leaving_atom": 108}, {"atoms": "B2–O4", "group": "OH", "length_ang": 1.48, "bond_order": 0.77, "charge": -0.86, "hydrogen_bonds_accepted": 0, "angle_from_the_leaving_atom": 113}], "highest_filled_eV": -10.08, "lowest_empty_eV": 0.796}, "etchant_with_its_waters": {"molecules": "HF + 3 H₂O", "highest_filled_eV": -11.694}}, "mechanism": "dissociative: the bond breaks before the new group binds", "lowest_path_found": [{"point": "the reactants' complex", "molecules": "BH₅O₄ + F⁻ + 3 H₂O", "free_energy_at_25_C_kJ_per_mol": {"ωB97M-V": 1.9, "PBE0-D3(BJ)": -0.4, "r²SCAN-D4": -6.3, "LC-ωPBE-D3(BJ)": 5.9, "CCSD(T)": 6.1, "ωB97M-V in C-PCM": -11.2}, "energy_without_thermal_terms_by_ωB97M-V_kJ_per_mol": -58.7, "centre": "B2", "centre's_charge": 0.92, "centre's_neighbours": [{"atoms": "B2–O5", "group": "OH₂, which leaves", "length_ang": 1.647, "bond_order": 0.5, "charge": -0.66, "hydrogen_bonds_accepted": 0}, {"atoms": "B2–O1", "group": "OH", "length_ang": 1.425, "bond_order": 0.87, "charge": -0.83, "hydrogen_bonds_accepted": 0, "angle_from_the_leaving_atom": 105}, {"atoms": "B2–O3", "group": "OH", "length_ang": 1.437, "bond_order": 0.86, "charge": -0.81, "hydrogen_bonds_accepted": 0, "angle_from_the_leaving_atom": 105}, {"atoms": "B2–O4", "group": "OH", "length_ang": 1.45, "bond_order": 0.81, "charge": -0.78, "hydrogen_bonds_accepted": 1, "angle_from_the_leaving_atom": 107}]}, {"point": "saddle 1", "what": "Between the two ends of its descents, B2–O5 breaks.", "unstable_mode_per_cm": "222i", "that_mode_mostly_changes": ["B2–O5"], "free_energy_at_25_C_kJ_per_mol": {"ωB97M-V": 7.5, "PBE0-D3(BJ)": 6.5, "r²SCAN-D4": -0.3, "LC-ωPBE-D3(BJ)": 14.7, "CCSD(T)": 12.6, "ωB97M-V in C-PCM": -9.5}, "energy_without_thermal_terms_by_ωB97M-V_kJ_per_mol": -54.3, "centre": "B2", "centre's_charge": 0.93, "centre's_neighbours": [{"atoms": "B2–O5", "group": "OH₂, which leaves", "length_ang": 1.921, "bond_order": 0.32, "charge": -0.71, "hydrogen_bonds_accepted": 0}, {"atoms": "B2–O1", "group": "OH", "length_ang": 1.395, "bond_order": 0.94, "charge": -0.81, "hydrogen_bonds_accepted": 0, "angle_from_the_leaving_atom": 100}, {"atoms": "B2–O3", "group": "OH", "length_ang": 1.408, "bond_order": 0.91, "charge": -0.79, "hydrogen_bonds_accepted": 0, "angle_from_the_leaving_atom": 100}, {"atoms": "B2–O4", "group": "OH", "length_ang": 1.418, "bond_order": 0.87, "charge": -0.76, "hydrogen_bonds_accepted": 1, "angle_from_the_leaving_atom": 102}]}, {"point": "intermediate 1", "what": "an intermediate with the bond broken and nothing in its place", "molecules": "BH₃O₃ + F⁻ + 4 H₂O", "free_energy_at_25_C_kJ_per_mol": {"ωB97M-V": -27.4, "PBE0-D3(BJ)": -33.6, "r²SCAN-D4": -38.0, "LC-ωPBE-D3(BJ)": -22.0, "CCSD(T)": -24.9, "ωB97M-V in C-PCM": -45.8}, "energy_without_thermal_terms_by_ωB97M-V_kJ_per_mol": -87.1, "centre": "B2", "centre's_charge": 0.96, "centre's_neighbours": [{"atoms": "B2–O5", "group": "OH₂, which leaves", "length_ang": 3.584, "bond_order": 0, "charge": -0.8, "hydrogen_bonds_accepted": 1}, {"atoms": "B2–O1", "group": "OH", "length_ang": 1.374, "bond_order": 0.99, "charge": -0.77, "hydrogen_bonds_accepted": 1, "angle_from_the_leaving_atom": 52}, {"atoms": "B2–O3", "group": "OH", "length_ang": 1.383, "bond_order": 0.97, "charge": -0.76, "hydrogen_bonds_accepted": 0, "angle_from_the_leaving_atom": 113}, {"atoms": "B2–O4", "group": "OH", "length_ang": 1.364, "bond_order": 1.04, "charge": -0.8, "hydrogen_bonds_accepted": 0, "angle_from_the_leaving_atom": 103}]}, {"point": "saddle 2", "what": "Between the two ends of its descents, B2–F6 forms.", "unstable_mode_per_cm": "238i", "that_mode_mostly_changes": ["B2–F6"], "free_energy_at_25_C_kJ_per_mol": {"ωB97M-V": -2.0, "PBE0-D3(BJ)": 1.2, "r²SCAN-D4": -7.1, "LC-ωPBE-D3(BJ)": 7.1, "CCSD(T)": 2.1, "ωB97M-V in C-PCM": -14.7}, "energy_without_thermal_terms_by_ωB97M-V_kJ_per_mol": -53.6, "centre": "B2", "centre's_charge": 0.92, "centre's_neighbours": [{"atoms": "B2–O5", "group": "OH₂, which leaves", "length_ang": 3.551, "bond_order": 0, "charge": -0.81, "hydrogen_bonds_accepted": 1}, {"atoms": "B2–O1", "group": "OH", "length_ang": 1.398, "bond_order": 0.93, "charge": -0.81, "hydrogen_bonds_accepted": 0, "angle_from_the_leaving_atom": 47}, {"atoms": "B2–O3", "group": "OH", "length_ang": 1.398, "bond_order": 0.92, "charge": -0.81, "hydrogen_bonds_accepted": 0, "angle_from_the_leaving_atom": 78}, {"atoms": "B2–O4", "group": "OH", "length_ang": 1.409, "bond_order": 0.9, "charge": -0.79, "hydrogen_bonds_accepted": 0, "angle_from_the_leaving_atom": 164}, {"atoms": "B2–F6", "group": "F", "length_ang": 1.938, "bond_order": 0.28, "charge": -0.62, "hydrogen_bonds_accepted": 2, "angle_from_the_leaving_atom": 83}]}, {"point": "the products' complex", "molecules": "BH₃O₃F⁻ + 4 H₂O", "free_energy_at_25_C_kJ_per_mol": {"ωB97M-V": -26.2, "PBE0-D3(BJ)": -25.7, "r²SCAN-D4": -28.3, "LC-ωPBE-D3(BJ)": -20.7, "CCSD(T)": -26.8, "ωB97M-V in C-PCM": -45.5}, "energy_without_thermal_terms_by_ωB97M-V_kJ_per_mol": -80.6, "centre": "B2", "centre's_charge": 0.95, "centre's_neighbours": [{"atoms": "B2–O5", "group": "OH₂, which leaves", "length_ang": 3.658, "bond_order": 0, "charge": -0.81, "hydrogen_bonds_accepted": 1}, {"atoms": "B2–O1", "group": "OH", "length_ang": 1.464, "bond_order": 0.78, "charge": -0.79, "hydrogen_bonds_accepted": 1}, {"atoms": "B2–O3", "group": "OH", "length_ang": 1.463, "bond_order": 0.78, "charge": -0.79, "hydrogen_bonds_accepted": 1}, {"atoms": "B2–O4", "group": "OH", "length_ang": 1.463, "bond_order": 0.78, "charge": -0.79, "hydrogen_bonds_accepted": 1}, {"atoms": "B2–F6", "group": "F", "length_ang": 1.459, "bond_order": 0.67, "charge": -0.55, "hydrogen_bonds_accepted": 0}]}], "barrier": {"at_25_C_kJ_per_mol": {"ωB97M-V": 25.4, "PBE0-D3(BJ)": 34.7, "r²SCAN-D4": 30.9, "LC-ωPBE-D3(BJ)": 29.1, "CCSD(T)": 27.0, "ωB97M-V in C-PCM": 31.1}, "range_over_the_methods_kJ_per_mol": 9.3, "that_range_as_percent_of_ωB97M-V's_barrier": 37, "by_ωB97M-V_it_runs": "from intermediate 1 to saddle 2", "its_parts_by_ωB97M-V_kJ_per_mol": {"energy_in_a_vacuum": 76.4, "the_continuum": -43.0, "zero_point_energy": -6.9, "thermal_enthalpy": 1.4, "minus_T_times_entropy": -2.5}, "the_same_rise_by_the_structures'_B3LYP-D4_kJ_per_mol": 33.2}, "rates": [{"celsius": 25, "barrier_by_ωB97M-V_kJ_per_mol": 25.4, "log10_of_the_rate_per_second_with_1_mol_per_L_of_etchant": {"ωB97M-V": 8.3, "PBE0-D3(BJ)": 6.7, "r²SCAN-D4": 7.4, "LC-ωPBE-D3(BJ)": 7.7, "CCSD(T)": 8.1, "ωB97M-V in C-PCM": 7.3}}, {"celsius": 80, "barrier_by_ωB97M-V_kJ_per_mol": 24.9, "log10_of_the_rate_per_second_with_1_mol_per_L_of_etchant": {"ωB97M-V": 9.2, "PBE0-D3(BJ)": 7.8, "r²SCAN-D4": 8.4, "LC-ωPBE-D3(BJ)": 8.6, "CCSD(T)": 8.9, "ωB97M-V in C-PCM": 8.3}}], "net_reaction": {"about": "That bond's reaction with the neutral reagent, between separate molecules in the continuum with no explicit water, each at 1 mol/L but for water, which is pure. Against eight measured equilibria, ωB97M-V's net reactions are 28 kJ/mol (109%) too favourable for the four in which HF replaces a borate's OH, and 6 (47%) off on average for the rest. Against the NBS tables (Wagman et al., J. Phys. Chem. Ref. Data 11, Suppl. 2, 1982), ωB97M-V in SMD hydrates a lone HF 14 kJ/mol (43%) too weakly, and a water 4 kJ/mol (16%) too strongly, which by itself makes the side with HF too high.", "smiles": "F + O[B-](O)(O)O >> O + O[B-](O)(O)F", "free_energy_at_25_C_kJ_per_mol": {"ωB97M-V": -56.5, "PBE0-D3(BJ)": -55.5, "r²SCAN-D4": -58.1, "LC-ωPBE-D3(BJ)": -56.6, "CCSD(T)": -54.9, "ωB97M-V in C-PCM": -60.0}, "energy_without_thermal_terms_by_ωB97M-V_kJ_per_mol": -64.0}, "starts_in_the_search": 9604, "series": ["O[B-:1](O)(O)[OH:2] with each etchant"], "structures_ang": {"the separate cluster": ["O -0.504 -1.265 -0.584", "B 0.000 -0.001 -0.001", "O 1.472 0.127 -0.092", "O -0.368 0.014 1.432", "O -0.599 1.120 -0.760", "H -0.178 -2.019 -0.075", "H 1.745 0.181 -1.018", "H -0.004 0.800 1.861", "H -1.563 1.042 -0.763"], "the reactants' complex": ["O -1.075 1.916 0.501", "B -0.906 1.437 -0.830", "O -1.340 2.354 -1.848", "O -1.472 0.118 -1.039", "O 0.723 1.313 -1.040", "F 1.988 0.068 0.627", "O 1.588 -2.464 0.071", "O -0.049 0.003 2.346", "O -1.123 -2.014 0.668", "H -0.782 1.271 1.179", "H -0.987 3.242 -1.698", "H -1.435 -0.152 -1.967", "H 0.959 0.962 -1.914", "H 1.263 0.763 -0.324", "H 1.812 -1.521 0.296", "H 2.067 -3.001 0.719", "H -0.524 -0.756 1.943", "H 0.784 0.039 1.815", "H -0.206 -2.303 0.460", "H -1.284 -1.275 0.033"], "saddle 1": ["O -1.057 1.937 0.496", "B -1.033 1.462 -0.816", "O -1.363 2.367 -1.842", "O -1.485 0.135 -1.031", "O 0.861 1.300 -1.092", "F 2.047 0.022 0.740", "O 1.598 -2.448 0.089", "O -0.082 0.047 2.280", "O -1.114 -2.047 0.653", "H -0.782 1.265 1.164", "H -1.105 3.273 -1.621", "H -1.544 -0.090 -1.970", "H 1.054 0.842 -1.925", "H 1.343 0.774 -0.369", "H 1.837 -1.514 0.353", "H 2.063 -3.018 0.719", "H -0.539 -0.738 1.910", "H 0.781 0.049 1.786", "H -0.186 -2.307 0.450", "H -1.293 -1.310 0.026"], "intermediate 1": ["O -0.794 -1.689 -0.021", "B -0.777 -1.634 -1.394", "O -1.893 -2.163 -2.017", "O 0.227 -1.106 -2.150", "O -1.566 1.016 0.887", "F 2.001 0.305 -0.973", "O 1.491 -0.988 1.218", "O 0.336 2.261 -0.651", "O 0.186 0.752 2.997", "H 0.065 -1.455 0.428", "H -1.857 -2.068 -2.980", "H 0.943 -0.599 -1.661", "H -0.935 1.486 0.286", "H -1.512 0.085 0.598", "H 1.783 -0.437 0.442", "H 1.147 -0.349 1.882", "H 1.006 1.534 -0.805", "H 0.031 2.515 -1.535", "H -0.499 0.927 2.304", "H 0.617 1.607 3.146"], "saddle 2": ["O 0.831 1.910 -1.008", "B 1.064 0.864 -0.110", "O 0.347 0.863 1.090", "O 2.370 0.339 -0.068", "O -1.869 2.663 -0.992", "F 0.174 -0.587 -1.036", "O 0.634 -2.772 0.266", "O 0.921 -1.414 2.619", "O -2.350 -0.026 -1.073", "H -0.094 2.238 -0.966", "H 0.585 0.107 1.671", "H 2.819 0.432 -0.919", "H -2.147 2.992 -0.124", "H -2.152 1.713 -1.008", "H -0.175 -3.304 0.240", "H 0.431 -1.955 -0.274", "H 0.852 -1.998 1.821", "H -1.384 -0.287 -1.089", "H 1.854 -1.453 2.878", "H -2.712 -0.325 -1.920"], "the products' complex": ["O 0.984 -0.188 -2.126", "B -0.284 0.355 -1.635", "O -0.038 1.530 -0.800", "O -0.991 -0.670 -0.867", "O -2.557 0.046 1.215", "F -1.103 0.745 -2.777", "O -0.443 0.078 3.083", "O 1.578 0.848 1.319", "O 2.551 -1.304 -0.212", "H 1.472 0.467 -2.645", "H -0.869 1.916 -0.487", "H -1.275 -1.406 -1.426", "H -2.037 -0.247 0.420", "H -3.199 -0.662 1.372", "H -1.217 0.050 2.478", "H 0.307 0.329 2.494", "H 0.994 1.161 0.584", "H 1.997 0.047 0.932", "H 2.147 -2.154 0.020", "H 1.983 -0.942 -0.943"]}, "run_times": ["search by a learned potential (OrbMol-v2) plus a model of solvation, 2 runs (11 to 20 atoms): 238 to 1,130 s each on 16 vCPUs (AMD EPYC).", "convergence of saddles, with the descents to their ends, by B3LYP-D4 in C-PCM water, in PySCF, 2 runs (20 atoms): 236 to 244 s each on 8 vCPUs (Intel Xeon).", "relaxation of the lowest candidates by B3LYP-D4 in C-PCM water, in PySCF, 3 runs (20 atoms): 146 to 197 s each on 8 vCPUs (AMD EPYC).", "vibrations by B3LYP-D4 in C-PCM water, in PySCF, 5 runs (20 atoms): 241 to 336 s each on 16 vCPUs (AMD EPYC, Intel Xeon).", "search by a learned potential (OrbMol-v2) plus a model of solvation, 4 runs (2 to 9 atoms): 10 to 204 s each on 4 vCPUs (AMD EPYC).", "relaxation of the lowest candidates by B3LYP-D4 in C-PCM water, in PySCF, 5 runs (2 to 11 atoms): 12 to 117 s each on 4 vCPUs (AMD EPYC, Intel Xeon).", "vibrations by B3LYP-D4 in C-PCM water, in PySCF, 5 runs (2 to 11 atoms): 7 to 113 s each on 4 vCPUs (AMD EPYC).", "def2-TZVPD single points in PySCF, in four functionals in SMD water, and in ωB97M-V also in C-PCM and a vacuum, 10 runs (2 to 20 atoms): 11 to 412 s each on 4 vCPUs (AMD EPYC, Intel Xeon)."]}